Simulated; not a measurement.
{"formula": "BaSr2Ge4", "space_group": "Immm", "property": "Bader charges", "method": {"name": "r²SCAN, with Bader's analysis of the density", "program": "our DFT code", "known_error": "In our tests on over 100 crystals, our DFT code's and VASP's mean charges of an element differed by 0.01 e in the median, and by about 0.3 e at most, in perchlorates, where our DFT code's match a calculation with all the electrons."}, "notes": ["Sites are numbered by element in the order of the structure's list, and are given only where an element's atoms differ by 0.05 e or more.", "A Bader charge is not an oxidation state: in a salt it's usually smaller, and in an alloy it also counts how the atoms share the space.", "Our own script averages the atoms' charges, and gives any maximum of the density on a bond between two like atoms of a non-metal or metalloid to those atoms.", "Electrons between the atoms, as in an electride, count as an atom's unless the density has a maximum there."], "values": {"mean_charges_e": {"Ba": 1.21, "Sr": 1.31, "Ge": -0.96}, "charges_of_unlike_sites_e": {"Ge1": -0.77, "Ge2": -1.15}, "mean_basin_volumes_Å3": {"Ba": 28.1, "Sr": 21.6, "Ge": 31.9}}, "structure": {"cell": {"a": 4.203, "b": 4.937, "c": 19.151}, "sites": [["Ba", "2a", 0, 0, 0], ["Sr", "4j", 0.5, 0, 0.182], ["Ge", "4i", 0, 0, 0.4299], ["Ge", "4j", 0.5, 0, 0.3521]], "relaxed_in": "r²SCAN", "starting_structure": "a calculated one from the Alexandria database"}, "ground_state": {"method": "r²SCAN", "program": "our DFT code", "energy_above_hull_meV_per_atom": 33, "magnetic_order": "none"}, "run_times": {"this_property": ["Our DFT code, r²SCAN single point with Bader charges (7 atoms, 480 k-points): 25 s on 4 vCPUs (AMD EPYC)."]}}